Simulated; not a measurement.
{"formula": "CaY5", "space_group": "Cm", "property": "orbital make-up of the electronic states", "method": {"name": "r²SCAN, with Löwdin's projections of the states", "program": "our DFT code", "known_error": "In our tests on 61 crystals, our DFT code and VASP agreed within 0.05 eV on a centre and 1 point on a share nine times in ten, but another choice of orbitals often changes a share by 10 to 60% of itself, and typically moves a centre by 0.1 eV, or by 0.3 for an early metal's d and 0.7 for a metal's p."}, "notes": ["Our DFT code projects the states on free atoms' orbitals, made orthogonal by Löwdin's method, and our own script averages over energy, so counts and shares are approximate.", "A shell's centre is the mean energy of the middle 80% of its filled states, over all its element's atoms, and its marks are the means around their 10% and 90% points. Its count includes its share of the bonds, so a formally empty shell has one too.", "Energies are from the Fermi level, and states are counted down to −17 eV. A shell may have gaps between its marks, so its centre is a mean and needn't be a level. Weight in a distant band can pull a mark far out, and the centre too.", "Densities of states are of both spins, and are converged to about 5%, except beside narrow peaks and in dips. Those at the Fermi level are averaged over about 0.1 eV, so beside a steep edge they take in its tail.", "The rest of the states lies in shells that aren't named, such as most elements' outer s, or in no orbital, as between the atoms. Most metals' empty p shells aren't projected on, so their neighbours' counts and shares take in part of that weight.", "The empty d shell of Ca is projected on for the shares, and not for the counts.", "The d shells of Ca and Y are wide enough to take in part of the neighbours' states, so their weight in the filled states and at the Fermi level can be too high.", "The remaining notes are on the crystal's structure and ground state.", "r²SCAN can give a metal moments that are too large, or that the real one lacks, and can choose the wrong order."], "values": {"filled_shells": {"Y 4d": {"electrons_per_atom": 2.1, "centre_eV": -0.98, "lower_mark_eV": -2.0, "upper_mark_eV": -0.3}}, "states_at_the_fermi_level_per_eV_per_atom": 0.86, "mean_states_per_eV_per_atom_in_ranges_from_the_fermi_level": {"−1.5 to 0 eV": 1.13, "−0.3 to 0 eV": 0.71, "0 to 0.3 eV": 1.04, "0 to 1.5 eV": 1.49}, "shares_at_the_fermi_level_percent": {"Y 4d": 79, "Ca 3d": 7, "the rest": 14}, "states_at_the_fermi_level_per_eV_per_atom_of_its_element": {"Ca 3d": 0.37, "Y 4d": 0.82}}, "structure": {"cell": {"a": 13.437, "b": 3.665, "c": 8.693, "beta": 104.65}, "sites": [["Ca", "2a", 0, 0, 0], ["Y", "2a", 0.0582, 0, 0.6062], ["Y", "2a", 0.3312, 0, 0.6642], ["Y", "2a", 0.3876, 0, 0.2827], ["Y", "2a", 0.6687, 0, 0.3364], ["Y", "2a", 0.7249, 0, 0.9411]], "relaxed_in": "r²SCAN", "starting_structure": "a calculated one from the Alexandria database"}, "ground_state": {"method": "r²SCAN", "program": "our DFT code", "energy_above_hull_meV_per_atom": 40, "magnetic_order": "antiferromagnetic"}, "notes_on_the_results": {"notes": ["Within 1.5 eV of the Fermi level the density of states, per eV and atom and averaged over about 0.1 eV, is highest (2.05) at +1.10 eV. Within 1.5 eV of the Fermi level it is lowest (0.67) at −0.15 eV."]}, "run_times": {"this_property": ["Our DFT code, r²SCAN single point with density of states, 2 runs (12 atoms, 10×10×10 k-mesh, 19×19×19 k-mesh for the density of states, spin-polarised): 16 to 17 min each on 16 vCPUs (AMD EPYC).", "Of these, the runs added for the analysis of the shells (methods run: r²SCAN) used 4.6 vCPU-hours.", "Of these, the runs added for the analysis of the Fermi level (methods run: r²SCAN) used 4.3 vCPU-hours.", "A calculation may also rest on runs that weren't added for it."]}}